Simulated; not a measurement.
{"formula": "GeO2", "space_group": "Pbcn", "property": "point defect", "of": {"defect": "As on Ge's site"}, "method": {"name": "r²SCAN supercell at one k-point, searched from several starting structures in PBEsol, corrected for its size, and set against HSE06's band edges", "program": "VASP 6.6.1, with our DFT code for the band edges and the permittivity, and pydefect 0.10.1 for the correction", "known_error": "Twenty donors' levels were 0.15 eV from measured ones on average, but the seven deeper than 0.1 eV were 0.4 off and the worst 1.4; formation energies were 0.5 eV off for Schottky and Frenkel pairs, nearly all in halides, and a like calculation of neutral oxygen vacancies was 0.8 eV off."}, "notes": ["Charges from +1 to −1 were calculated, in a supercell of 96 atoms whose images lie 10.1 Å apart. There, at one mean-value k-point, away from Γ, VASP relaxed eight defect structures with PBEsol, and then, with r²SCAN, the best at each charge that the defect held. A relaxation stops, often at its first step in the second functional, once it is predicted to gain under 4 meV more in the first or 8 meV in the second, and that gain is counted. One that runs out of steps may have up to 50 meV left. The size correction (after Kumagai and Oba) uses a static permittivity of 12.0 to 13.7 by axis.", "The remaining notes are on the crystal's structure and ground state.", "The gap in r²SCAN is typically 20 to 30% too narrow, by our tests."], "caution": "Some of these results are doubtful; see the notes after them.", "structure": {"cell": {"a": 4.31, "b": 5.326, "c": 4.771}, "sites": [["Ge", "4c", 0, 0.1578, 0.25], ["O", "8d", 0.2319, 0.1133, 0.5794]], "relaxed_in": "r²SCAN", "starting_structure": "a calculated one from the Materials Project"}, "values": {"host_band_gap_eV": 3.98, "stable_charges": [1, 0], "further_charges_may_be_stable": true, "transition_levels": [{"charges": "+1/0", "above_valence_band_eV": null, "below_conduction_band_eV": null}], "formation_energy_with_fermi_level_at_valence_band_top_eV": {"+1": -2.22, "0": null, "-1": 5.63}, "formation_energy_with_fermi_level_in_mid_gap_eV": -0.23, "growth_for_these_energies": {"favours_the_defect": "most", "chemical_potentials_from_elements_at_0_K_eV": {"As": -1.33, "Ge": -2.9}, "in_equilibrium_with": ["solid As₂O₃ from the Materials Project", "solid GeAs₂O₇ (structure by analogy)"]}, "unpaired_electrons": {"+1": 0, "0": 1}}, "ground_state": {"method": "r²SCAN", "program": "our DFT code", "energy_above_hull_meV_per_atom": 36, "magnetic_order": "none"}, "notes_on_the_results": {"notes": ["Aligned by the mean electrostatic potential, HSE06's valence-band top lies 0.88 eV below r²SCAN's, and its conduction-band bottom 0.31 eV above r²SCAN's, whose gap is 2.79 eV with the supercell's settings. Unless it is said below, a deep level stays put while those edges move, so its depth changes by that edge's shift.", "It isn't known whether the defect can turn negative.", "At a charge of +1, it has 6 O at 1.82 to 1.88 Å, where Ge had 6 O at 1.87 to 1.94 Å. At a charge of 0 the defect has the localised electron. 28% of its orbital is on one As, with 48% in all on six O nearby. The As's 6 bonds to O, of 1.82 to 1.88 Å, lengthen by between 0.08 and 0.10 Å.", "The following capture's numbers are only for information, and aren't settled, since the energy of one of its two charges isn't. At a charge of 0 the defect can capture a hole from the valence-band top, which frees 3.57 eV. The atoms then move, by 1.2 amu^½ Å in mass-weighted distance, and give 1.18 eV to phonons, so the emission peaks at 2.38 eV. Of that relaxation, 0.33 eV is the correction for the cell's size, mostly for the ions' polarisation beyond it. The motion and its forces are only those within the cell. By the forces that set off that motion, the phonons' mean energy is 81 meV, and so the Huang–Rhys factor is 15. That makes the band 0.73 eV wide at half its height in the cold, and 0.76 eV at 300 K. The two states' parabolas cross 1.2 eV up, which is the classical barrier to capture without light. Any error in HSE06's gap passes into these energies.", "At a charge of 0 the electron is loosely trapped. In our tests such ones came out up to 1.1 eV deeper than in HSE06, so that charge's energy and levels aren't settled.", "These numbers aren't settled, and are only for information. With the Fermi level at the valence-band top, the formation energy came out at 1.34 eV at a charge of 0. A localised carrier's energy is from an orbital of the distorted cell without it, and moves with its band edge from r²SCAN to HSE06. Counted from the valence-band top, the runs put the level (+1/0) at 3.56 eV.", "O₂ is taken as no richer than at 1000 K and 1 bar, and all else is at 0 K. With the Fermi level less than 2.22 eV above the valence-band top its energy is below zero, so it would form until it had pushed the Fermi level back.", "Only the nearest neighbours are listed, so longer bonds may be left out. HSE06 often makes so wide a gap too narrow, by a few tenths of an eV or, in the widest, by over 2 eV, so levels may lie further from one edge or both than is given, and one just inside the true gap may be missed. The edges' error also passes into the formation energies of charged states, and of those with a shallow or localised carrier.", "The remaining notes are on the crystal's structure and ground state.", "The crystal lies 36 meV per atom above another structure of this formula, one from the Materials Project in space group P4_2/mnm."]}, "run_times": {"this_property": ["Our DFT code, r²SCAN single point (12 atoms, 96 k-points): 5 s on 4 vCPUs (AMD EPYC).", "Our DFT code, HSE06 single point (12 atoms, 108 k-points): 21 s on 16 vCPUs (AMD EPYC).", "Our DFT code, r²SCAN single point with band energies (12 atoms, 216 k-points, bands at 4 k-points): 8 s on 4 vCPUs (AMD EPYC).", "Our DFT code, r²SCAN DFPT Γ-point phonons, permittivity and Born charges with their ground state (12 atoms, 150 k-points, further k-points of its own for the field's response): 25 s on 16 vCPUs (AMD EPYC).", "pydefect, finite-size charge corrections, 14 runs: 2 to 4 s each on 4 vCPUs, summing to 40 s.", "Its runs, timed or not, include those on the perfect crystal, and any on an element, but not those behind its hull of competing phases."]}}